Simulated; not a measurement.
{"formula": "MgSb2Te4", "space_group": "C2/m", "property": "relaxed structure and formation energy", "method": {"name": "r²SCAN+rVV10", "program": "dft"}, "notes": ["A learned potential took the relaxation's first steps, and DFT finished it. No distortion of lower symmetry was looked for, except any that an order of spins or orbitals brings, so the crystal may be unstable against one.", "The values with spin–orbit coupling rest on a further run, with no atom moved. All the others leave it out.", "The hull is built from a list of measured and predicted phases of these elements, in the same method. Most of those were relaxed by a learned potential and then loosely by DFT, which in a few left the potential's cell as it was.", "A label such as Te1 counts that element's sites, in the structure's order.", "The formation energy is relative to hcp Mg, rhombohedral Sb and trigonal Te.", "Without spin–orbit coupling, a narrow gap in r²SCAN+rVV10 of a compound of Sb, Te, Hg or Tl can be too wide as well as too narrow.", "With spin–orbit coupling a gap in r²SCAN+rVV10 is usually too narrow, so it needn't be nearer the real one than the gap without."], "values": {"formation_energy_eV_per_atom": -0.334, "energy_above_hull_meV_per_atom": 52, "cohesive_energy_eV_per_atom": 2.82, "band_gap_eV": 0.76, "gap_is_direct": false, "least_direct_gap_eV": 0.87, "density_g_per_cm3": 5.8, "volume_Å3_per_atom": 31.83, "magnetic_order": "none", "formation_energy_with_spin_orbit_eV_per_atom": -0.324, "band_gap_with_spin_orbit_eV": 0.56, "least_direct_gap_with_spin_orbit_eV": 0.64, "dimensions_of_bonding": 3, "is_polar": false, "nearest_neighbours_Å": {"Mg–Te": 2.94, "Sb–Te": 2.98}, "neighbours": {"Mg": "6 Te (4 at 2.94 and 2 at 3.05 Å) [MgTe₆ octahedron, angles 87 to 93°]", "Sb": "6 Te at 2.98 to 3.19 Å [SbTe₆ octahedron, angles 84 to 94°]", "Te1": "3 Sb (2 at 2.98 and 1 at 3.05 Å) and 1 Mg at 3.05 Å", "Te2": "2 Mg at 2.94 Å and 3 Sb (1 at 3.12 and 2 at 3.19 Å)"}, "shortest_distances_of_other_pairs_Å": {"Mg–Sb": 3.63}, "lowest_mixture_of_other_formulas": [{"formula": "Sb2Te3", "space_group": "R-3m", "share_of_atoms": 0.714, "formation_energy_eV_per_atom": -0.128, "structure_is_from": "the Materials Project"}, {"formula": "MgTe", "space_group": "P6_3mc", "share_of_atoms": 0.286, "formation_energy_eV_per_atom": -1.029, "structure_is_from": "the Materials Project"}], "energy_above_that_mixture_meV_per_atom": 52}, "structure": {"cell": {"a": 15.668, "b": 4.266, "c": 7.464, "beta": 116.71}, "sites": [["Mg", "2a", 0, 0, 0], ["Sb", "4i", 0.2587, 0, 0.2743], ["Te", "4i", 0.1182, 0, 0.4542], ["Te", "4i", 0.3806, 0, 0.0387]], "relaxed_in": "r²SCAN+rVV10", "before_relaxation": {"source": "a calculated one from the Alexandria database", "space_group": "C2/m", "cell": {"a": 15.846, "b": 4.312, "c": 7.582, "beta": 117.07}, "sites": [["Mg", "2a", 0, 0, 0], ["Sb", "4i", 0.2568, 0, 0.2733], ["Te", "4i", 0.1195, 0, 0.4522], ["Te", "4i", 0.3802, 0, 0.0381]]}}, "notes_on_the_results": {"notes": ["Through its 6 Te, Mg shares faces with 2 Sb, edges with 2 Mg, and corners with 12 Sb. Through its 6 Te, Sb shares a face with 1 Mg, edges with 6 Sb, and corners with 6 Mg.", "Another structure of this formula, one from Alexandria in space group R-3m, lies 38 meV per atom below the crystal. That structure has a formation energy of −0.371 eV per atom and 31.2 Å³ per atom, and is listed with 7 atoms in its primitive cell. On its own mesh of k-points, that structure's gap is 0.6 eV in r²SCAN+rVV10 (a full calculation, which looks between those k-points, may find it up to 1 eV narrower, or closed).", "No moments survive from a start with parallel spins.", "The band gap is indirect, from a point near k = (0.01, 0, −0.37) to the zone-boundary point k = (1, 0, 0). The least direct gap lies at a point near k = (0.06, 0, −0.38). Here k is in the reciprocal axes of the conventional cell."], "on_the_method": {"known_error": "On compounds with a large volume per atom in our tests, it missed measured formation enthalpies by 0.06 eV per atom and volumes by 1.7% on average. Its competing phases and elements may have used any of our builds. Put on one zero, their energies agreed within 0.13 meV per atom in nine of ten, but about one magnetic run in fifty ended in another state."}}, "run_times": {"relaxation_and_ground_state": ["The learned potential PET-MAD, first guess at the structure, which DFT may not use (7 atoms): 14 s on 4 vCPUs (AMD EPYC).", "r²SCAN+rVV10 single point, 3 runs (7 atoms): from 8 s (60 k-points) to 16 s (200 k-points) on 4 vCPUs (AMD EPYC), summing to 35 s.", "r²SCAN+rVV10 relaxation (7 atoms, 80 k-points, 8 steps): 10 s on 16 vCPUs (AMD EPYC).", "r²SCAN+rVV10 single point with band energies, 2 runs (7 atoms, 120 k-points): 7 s (bands at 147 k-points) and 10 s (bands at 56 k-points) on 16 vCPUs (AMD EPYC).", "r²SCAN+rVV10 single point with band energies, 2 runs (7 atoms, 120 k-points): 10 s (bands at 10 k-points) and 16 s (bands at 50 k-points) on 4 vCPUs (AMD EPYC).", "r²SCAN+rVV10+SOC single point with band energies, 2 runs (7 atoms, 60 k-points): 9 s (bands at 13 k-points) and 17 s (with a search for the band edges over many further k-points) on 16 vCPUs (AMD EPYC).", "Together these used 19 vCPU-minutes."]}}